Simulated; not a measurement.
{"what": "The passage of one Rh atom through monolayer 1H-MoS₂ with two neighbouring S vacancies in the upper face.", "series": ["Metals through monolayer 1H-MoS₂ with two neighbouring S vacancies in the upper face (the metal changes)", "Rh through openings in monolayer 1H-MoS₂ (the opening changes)"], "method": "Plane-wave PAW DFT in our DFT code, with a smooth cutoff about 450 eV, Gaussian smearing of 0.01 eV, a dipole correction and a search for lower electronic states at each minimum and top. Structures, and every value that names no other method, are from r²SCAN+rVV10 on Γ alone, at its own lattice constant. The values of HSE06+rVV10, rev-vdW-DF2, RPBE are single points at those structures, and not their own minima or saddles. HSE06's rVV10 has our DFT code's own fitted damping. RPBE has no dispersion. Each value under energies includes the change that r²SCAN+rVV10 gave on a Γ-centred 3×3 k-mesh. The periodic cell is neutral, with one guest, and the sheet free-standing, with no substrate, metal film or field. Energies are static, with no zero-point or thermal terms, and with collinear spin and no spin–orbit coupling.", "search": "The learned potential PET-MAD-S 1.6 proposed the structures: it dropped the atom on up to ten spots of each face (or of one, where they're alike) and put it at 16 random places in the sheet, all within 2.3 Å of the defect's middle, and relaxed 14 ways through, of which 2 had their minima relaxed in DFT. The minima and tops given here were then relaxed in r²SCAN+rVV10, with every atom free and the cell fixed, the tops by a climbing elastic band. The atom was also dropped into the widest channel in r²SCAN+rVV10 itself. The path is the lowest over all those hops, which may be joined through copies by symmetry. Hops that looked far lower than the highest weren't climbed. No path was tried on which the atom stays behind in place of one of the sheet's, so a lower route may exist.", "lab_check": "The barriers are unchecked, as we found no measured one for a metal's passage through a known opening. Against related measurements, mostly on supported sheets or bulk crystals, r²SCAN+rVV10 missed two of our marks. Taking a top under the free atom's energy plus 0.3 eV as passable, it gave 4 of 5 reported outcomes (3 of them inferred with DFT's help), but not the only one that was blocked, Au at bilayer silica. For K on graphene it gave a binding 46% (0.46 eV) stronger, and a height just over 7% lower, than those on graphite, against marks of 25% and 7%. It met our marks on 6 bond lengths in graphene's holes (1.2% off on average; 4 are EXAFS fits of N-doped carbon powders) and on adatoms' sites and magnetism (5 of 6 right, but not Co's site).", "known_errors": "The search can miss a lower path or minimum. A second one, with other random starts and twice the effort, moved 5 of 58 random cases' barriers by over 0.1 eV: one down by 0.4 eV (53%), and four up by 8 to 14%. Another learned potential led DFT to a barrier over 0.1 eV lower in 2 of 27 (by 4 to 5%), and to such a deeper minimum in 1 of 28 (by 7% of its binding). Cells about twice as large moved 10 barriers by 0.05 eV on average (1.5% of their mean, but 45% of the smallest), and their binding energies by up to 7%, though the cases that depend most on the k-mesh weren't among them. In 4 cases VASP, on the same structures, differed by up to 0.02 eV in the barrier (at most 8%) and up to 0.13 eV in the binding energy (29% of that one).", "definitions": "A minimum counts if the guest has pulled none of the sheet's atoms from its place and lies within 3.1 Å of the defect's axis, or else only where no other was found. A landing is the lowest such one that an atom dropped from that side relaxed into, which can lie within the sheet, or at which the proposed paths stopped at over 2.1 Å from the middle on that side, if the way from there has the same top. A barrier is the path's top over that landing, so it leaves out the energy to get away again afterwards. The binding energy is the free atom's and the empty sheet's, less that of the deepest minimum that counts, which needn't lie on the path. A height is over the sheet's middle plane, as that lies about the atom. The solid metal is fcc Rh.", "empty_sheet": {"cell": "Mo27S52", "unstrained_lattice_constant_A": 3.172, "faces_are_alike": false, "widest_straight_channel_radius_to_the_nuclei_A": 1.65, "cell_moment_muB": {"r²SCAN+rVV10": 0.0, "HSE06+rVV10": 0.0, "rev-vdW-DF2": 0.0, "RPBE": 0.0}, "highest_filled_and_lowest_empty_level_from_the_upper_vacuum_eV": {"r²SCAN+rVV10": [-6.02, -4.98], "HSE06+rVV10": [-6.29, -4.82]}, "about": "This is the lowest form that was found from starts near the plain cut. One whose atoms have hopped to other sites could be lower.", "largest_move_as_the_opening_relaxed_A": 0.29}, "free_atom_moment_muB": {"r²SCAN+rVV10": 3.0, "HSE06+rVV10": 3.0, "rev-vdW-DF2": 3.0, "RPBE": 3.0}, "energies": {"barrier_from_above_eV": {"r²SCAN+rVV10": 3.26, "HSE06+rVV10": 3.41, "rev-vdW-DF2": 3.17, "RPBE": 3.19}, "barrier_from_below_eV": {"r²SCAN+rVV10": 1.63, "HSE06+rVV10": 1.73, "rev-vdW-DF2": 1.56, "RPBE": 1.7}, "binding_energy_eV": {"r²SCAN+rVV10": 4.89, "HSE06+rVV10": 4.55, "rev-vdW-DF2": 5.18, "RPBE": 4.13}, "top_over_the_free_atom_eV": {"r²SCAN+rVV10": -1.63, "HSE06+rVV10": -1.15, "rev-vdW-DF2": -2.01, "RPBE": -0.94}, "deepest_minimum_over_the_solid_metal_eV": {"r²SCAN+rVV10": 0.9}, "top_over_the_solid_metal_eV": {"r²SCAN+rVV10": 4.16}, "deepest_minimum_over_an_adatom_on_the_perfect_sheet_eV": {"r²SCAN+rVV10": -1.9, "HSE06+rVV10": -1.91, "rev-vdW-DF2": -1.89, "RPBE": -1.78}, "top_over_an_adatom_on_the_perfect_sheet_eV": {"r²SCAN+rVV10": 1.36, "HSE06+rVV10": 1.5, "rev-vdW-DF2": 1.28, "RPBE": 1.41}}, "agreement": {"barrier_from_above": "The 4 functionals span 0.24 eV (7% of r²SCAN+rVV10's value), and agree on the sign.", "binding_energy": "The 4 functionals span 1.05 eV (21% of r²SCAN+rVV10's value), and agree on the sign.", "top_over_the_free_atom": "The 4 functionals span 1.07 eV (66% of r²SCAN+rVV10's value), and agree on the sign."}, "rates": {"about": "log₁₀ of the passages a second of an atom at the upper landing, by Arrhenius's law with an assumed, and not calculated, attempt frequency of 10¹³ per second. It leaves out getting away on the far side, and the atom's leaving by easier ways.", "at_100_C": {"r²SCAN+rVV10": -31.0, "HSE06+rVV10": -33.1, "rev-vdW-DF2": -29.8, "RPBE": -30.1, "spread_in_decades": 3.2}, "at_400_C": {"r²SCAN+rVV10": -11.4, "HSE06+rVV10": -12.5, "rev-vdW-DF2": -10.7, "RPBE": -10.9, "spread_in_decades": 1.8}}, "landing_from_above": {"height_A": 1.89, "nearest_neighbours_A": {"Mo": [2.48, 2.62, 2.83], "S": [2.61]}, "guest_hirshfeld_moment_muB": 0.73, "guest_bader_charge_e": -0.08, "largest_move_of_a_sheet_atom_A": 0.13, "cell_moment_muB": {"r²SCAN+rVV10": 1.0, "HSE06+rVV10": 1.0, "rev-vdW-DF2": 1.0, "RPBE": 1.0}, "highest_filled_and_lowest_empty_level_from_the_upper_vacuum_eV": {"r²SCAN+rVV10": [-5.67, -5.11], "HSE06+rVV10": [-6.01, -4.59]}}, "landing_from_below": {"height_A": -2.72, "nearest_neighbours_A": {"S": [2.24, 2.25, 2.28], "Mo": [2.7]}, "guest_hirshfeld_moment_muB": 0.69, "guest_bader_charge_e": 0.3, "largest_move_of_a_sheet_atom_A": 0.17, "cell_moment_muB": {"r²SCAN+rVV10": 1.0, "HSE06+rVV10": 1.0, "rev-vdW-DF2": 1.0, "RPBE": 1.0}, "highest_filled_and_lowest_empty_level_from_the_upper_vacuum_eV": {"r²SCAN+rVV10": [-5.86, -5.35], "HSE06+rVV10": [-6.1, -4.98]}}, "top_of_the_path": {"height_A": -1.91, "nearest_neighbours_A": {"S": [2.17, 2.25, 2.43], "Mo": [2.26]}, "guest_hirshfeld_moment_muB": 0.35, "guest_bader_charge_e": 0.19, "sheet_bonds_opened": ["Mo–S from 2.35 to 2.98 Å", "Mo–S from 2.37 to 3.45 Å"], "largest_move_of_a_sheet_atom_A": 0.82, "cell_moment_muB": {"r²SCAN+rVV10": 1.0, "HSE06+rVV10": 1.0, "rev-vdW-DF2": 1.0, "RPBE": 1.0}, "highest_filled_and_lowest_empty_level_from_the_upper_vacuum_eV": {"r²SCAN+rVV10": [-5.67, -5.2], "HSE06+rVV10": [-6.0, -5.08]}, "energy_of_bending_the_sheet_alone_eV": 3.9}, "path": {"about": "From above to below, in r²SCAN+rVV10, without the finer mesh. Energies count from the landing from above, and the images' include the smearing's entropy.", "steps": [{"minimum_eV": 0.0, "height_A": 1.89, "nearest_neighbours_A": {"Mo": [2.48, 2.62, 2.83], "S": [2.61]}}, {"hop": "climbed", "top_eV": 3.13, "images_height_A": [1.89, 1.11, 1.01, 1.1, 1.12, 0.9, 0.89, 0.19, -0.41], "images_eV": [0.0, 1.61, 2.1, 1.57, 1.72, 2.03, 2.62, 3.13, 2.32], "images_cell_moment_muB": [1.0, 1.0, 1.0, 1.0, 1.0, 1.0, 1.0, 1.0, 1.0], "its_dips_relaxed": [{"minimum_eV": 0.0, "height_A": 1.89, "nearest_neighbours_A": {"Mo": [2.48, 2.62, 2.83], "S": [2.61]}}]}, {"minimum_eV": 2.32, "height_A": -0.41, "nearest_neighbours_A": {"S": [2.24, 2.31, 2.46, 2.47], "Mo": [2.49, 2.65, 2.8, 3.04]}}, {"hop": "climbed", "top_eV": 2.88, "images_height_A": [-0.41, -0.57, -0.87, -1.11, -1.15, -1.22, -1.29], "images_eV": [2.32, 2.5, 2.7, 2.72, 2.88, 2.75, 2.63], "images_cell_moment_muB": [1.0, 1.0, 1.0, 1.0, 1.0, 1.0, 1.0]}, {"minimum_eV": 2.63, "height_A": -1.29, "nearest_neighbours_A": {"S": [2.19, 2.21, 2.49], "Mo": [2.3, 2.81, 2.97]}}, {"hop": "climbed", "top_eV": 3.21, "images_height_A": [-1.29, -1.19, -1.13, -1.39, -1.91, -2.5, -2.72], "images_eV": [2.63, 2.83, 2.72, 2.87, 3.21, 2.27, 1.9], "images_cell_moment_muB": [1.0, 1.0, 1.0, 1.0, 1.0, 1.0, 1.0], "its_dips_relaxed": [{"minimum_eV": 2.32, "height_A": -0.41, "nearest_neighbours_A": {"S": [2.24, 2.31, 2.46, 2.47], "Mo": [2.49, 2.65, 2.79, 3.05]}}]}, {"minimum_eV": 1.9, "height_A": -2.72, "nearest_neighbours_A": {"S": [2.22, 2.27, 2.27], "Mo": [2.68]}}, {"hop": "climbed", "top_eV": 2.64, "images_height_A": [-2.72, -2.88, -3.0, -2.85, -2.43], "images_eV": [1.9, 2.25, 2.64, 2.58, 2.37], "images_cell_moment_muB": [1.0, 1.0, 1.0, 1.0, 1.0]}, {"minimum_eV": 2.37, "height_A": -2.43, "nearest_neighbours_A": {"S": [2.2, 2.21, 2.22], "Mo": [2.93, 2.95, 2.98]}}, {"hop": "climbed", "top_eV": 2.54, "images_height_A": [-2.43, -2.82, -2.9, -2.82, -2.72], "images_eV": [2.37, 2.54, 2.46, 1.98, 1.62], "images_cell_moment_muB": [1.0, 1.0, 1.0, 1.0, 1.0]}, {"minimum_eV": 1.62, "height_A": -2.72, "nearest_neighbours_A": {"S": [2.24, 2.25, 2.28], "Mo": [2.7]}}], "crosses_this_far_from_the_axis_A": 1.5, "higher_paths_tops_eV": [3.68]}, "structures": {"about": "Cartesian positions in Å, from r²SCAN+rVV10, of the guest and of 24 of the sheet's atoms about its way.", "cell": [[14.276, 8.242, 0.0], [-14.276, 8.242, 0.0], [0.0, 0.0, 17.0]], "empty": ["Mo 2.29 -0.49 -0.14", "S 3.82 -1.36 1.50", "S 3.97 -1.36 -1.61", "S -3.85 1.38 1.53", "S -3.96 1.39 -1.58", "Mo -0.72 -0.41 -0.17", "S 0.77 -1.40 -1.71", "Mo -2.32 2.27 -0.09", "S -0.82 1.36 -1.71", "S -2.33 4.05 1.52", "S -2.41 4.12 -1.60", "Mo 0.72 2.22 -0.14", "S 2.13 1.23 1.49", "S 2.38 1.37 -1.64", "S 0.73 3.99 1.50", "S 0.81 4.11 -1.61", "Mo -2.32 -3.16 -0.01", "S -0.73 -4.03 1.53", "S -0.78 -4.13 -1.58", "Mo 0.80 -3.15 -0.09", "S 2.34 -4.04 1.52", "Mo -3.89 -0.43 -0.01", "S -2.17 -1.25 1.49", "S -2.34 -1.35 -1.62"], "landing_from_above": ["Rh -0.55 0.99 1.73", "Mo 2.29 -0.52 -0.16", "S 3.82 -1.38 1.49", "S 3.99 -1.36 -1.62", "S -3.87 1.38 1.54", "S -3.97 1.39 -1.57", "Mo -0.68 -0.48 -0.27", "S 0.83 -1.42 -1.81", "Mo -2.34 2.26 -0.06", "S -0.83 1.37 -1.74", "S -2.33 4.05 1.53", "S -2.40 4.12 -1.57", "Mo 0.74 2.23 -0.18", "S 2.04 1.18 1.50", "S 2.41 1.36 -1.65", "S 0.73 4.00 1.48", "S 0.79 4.16 -1.62", "Mo -2.32 -3.15 -0.01", "S -0.70 -4.00 1.51", "S -0.80 -4.13 -1.60", "Mo 0.81 -3.15 -0.15", "S 2.33 -4.03 1.49", "Mo -3.91 -0.42 -0.01", "S -2.13 -1.17 1.48", "S -2.39 -1.39 -1.66"], "landing_from_below": ["Rh 0.85 2.32 -2.88", "Mo 2.31 -0.51 -0.17", "S 3.82 -1.37 1.50", "S 4.00 -1.39 -1.61", "S -3.85 1.39 1.54", "S -3.99 1.40 -1.57", "Mo -0.72 -0.41 -0.20", "S 0.78 -1.41 -1.72", "Mo -2.34 2.29 -0.10", "S -0.88 1.35 -1.76", "S -2.34 4.05 1.52", "S -2.44 4.14 -1.61", "Mo 0.72 2.18 -0.19", "S 2.13 1.23 1.44", "S 2.49 1.30 -1.72", "S 0.72 3.94 1.43", "S 0.78 4.24 -1.72", "Mo -2.32 -3.16 -0.01", "S -0.72 -4.02 1.54", "S -0.78 -4.13 -1.57", "Mo 0.81 -3.14 -0.09", "S 2.34 -4.04 1.53", "Mo -3.89 -0.42 -0.01", "S -2.15 -1.24 1.48", "S -2.35 -1.36 -1.63"], "top_of_the_path": ["Rh -1.28 -0.34 -2.13", "Mo 2.37 -0.48 -0.14", "S 3.85 -1.37 1.53", "S 4.04 -1.36 -1.60", "S -3.79 1.34 1.37", "S -4.00 1.41 -1.70", "Mo -0.44 -0.40 -0.03", "S 0.88 -1.40 -1.73", "Mo -2.29 2.32 -0.23", "S -0.71 1.83 -1.99", "S -2.31 3.99 1.47", "S -2.41 4.22 -1.64", "Mo 0.76 2.30 -0.16", "S 2.12 1.23 1.49", "S 2.44 1.41 -1.62", "S 0.73 4.01 1.51", "S 0.88 4.21 -1.59", "Mo -2.39 -3.22 -0.11", "S -0.76 -3.99 1.48", "S -0.77 -4.16 -1.61", "Mo 0.82 -3.14 -0.11", "S 2.33 -4.02 1.53", "Mo -3.96 -0.48 -0.20", "S -2.19 -1.26 1.29", "S -2.90 -1.78 -2.03"]}, "run_times": ["relaxation with r²SCAN+rVV10 in our DFT code (3 atoms): 6 s on 8 vCPUs (AMD EPYC).", "starting structures, relaxed by the learned potential PET-MAD-S 1.6 (79 atoms): 52 s on 4 vCPUs (AMD EPYC).", "r²SCAN+rVV10 relaxations in our DFT code, with searches for lower electronic states, 31 runs (79 to 80 atoms): 93 to 1,263 s each on 16 vCPUs (AMD EPYC, Intel Xeon).", "a search for resting places and paths, by the learned potential PET-MAD-S 1.6 (80 atoms): 2,361 s on 8 vCPUs (AMD EPYC).", "r²SCAN+rVV10 climbing elastic band in our DFT code, with a search for lower electronic states at its top, 8 runs (80 atoms): 609 to 3,134 s each on 16 vCPUs (AMD EPYC).", "single points in our DFT code, with searches for lower electronic states, by r²SCAN+rVV10, rev-vdW-DF2, RPBE, 5 runs (1 to 80 atoms): 60 to 716 s each on 16 vCPUs (AMD EPYC).", "HSE06+rVV10 single point in our DFT code, started from r²SCAN+rVV10's, with searches for lower electronic states, 5 runs (1 to 80 atoms): 14 to 52 s each on one H200.", "single points in our DFT code, with searches for lower electronic states, by r²SCAN+rVV10 (79 atoms): 191 s on 16 vCPUs (AMD EPYC).", "r²SCAN+rVV10 relaxation of the solid metal in our DFT code (1 atoms): 10 s on 8 vCPUs (AMD EPYC)."]}